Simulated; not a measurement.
{"material": "amorphous Hf₀.₇Nb₀.₃O₂.₁₅ on GaN", "family": "amorphous insulators on GaN and silicon carbide", "design": {"channel": "GaN", "host": "Hf", "guest": "Nb", "share": 0.3, "nitrogen": 0}, "what": "one periodic stack of amorphous Hf₀.₇Nb₀.₃O₂.₁₅ and GaN(0001), with two interfaces", "formula": "Ga120Hf23Nb10H18N120O80", "method": "Quenched from the melt with the learned potential PET-MAD, and partly relaxed in r²SCAN with the channel's inner planes held. The barriers use this stack's line-up, HSE06 edges for the channel, and dielectric-dependent PBE0 edges for the vibrating glass. The channel is two mirrored halves, whose backs are capped with hydrogen and face each other across a gap.", "check_against_measurements": {"summary": "Barriers for holes were compared with 18 photoemission values from three groups, mostly of simple oxides on GaN. A change of insulator within one group's values was 0.63 eV off, against 1.03 eV for predicting no change, but among the metal oxides alone it was hardly better than predicting no change. Barriers for electrons failed the same check (1.6 eV off, no better than no change), and oxynitrides, the interface's own dipole and the other properties are unchecked.", "properties": {"barrier for holes": {"bar": "missed, with an error in a change of 0.63 eV, where 0.5 was allowed and predicting no change gives 1.03", "least_change_taken_as_resolved": "0.65 eV"}}, "failed": {"barrier for electrons": "an error in a change of 1.63 eV, against a bar of 0.50 and 1.60 for predicting no change"}}, "known_limit": "Against 12 measured cases on GaN and SiC, ten of this method's conduction edges were within about 0.8 eV, as often high as low. MgO's was about 3 eV too low, and that of an oxide of Al and Ti 1.5 eV too high. So a change in the barrier for electrons between insulators was no better than predicting none.", "caveats": ["By our own rule, a cell is partly crystallised if its cations' strongest Bragg peak is over half a perfect crystal's. Glassy ones have 0.15 to 0.4 of it, and some lie between.", "The hybrid's gaps of these glasses can miss those of real films by about 2 eV either way. Silica's is 9.9 eV against a measured 8.9 (Afanas'ev and Stesmans, 2000), and MgO's barriers on GaN are 2.3 eV for holes and 0.1 for electrons, against a measured 1.2 and 2.8 (Supardan and colleagues, 2019)."], "against_photoemission": "This very pair wasn't compared. In the check's HfO₂ on GaN, the barrier for holes is 0.31 eV above the median of 2 series of measurements (whose values span 1.3 eV). This design may miss by another amount.", "quench_ps": 13.8, "partly_crystallised": false, "strongest_bragg_peak_of_the_cations": 0.293, "barriers_ev": {"electrons": 1.483, "holes": 0.938}, "r2scan_gap_at_one_k_point_ev": 2.334, "largest_force_left_ev_angstrom": 0.101, "structure_from_learned_potential": {"lattice_angstrom": [[9.567, 5.524, 0.0], [-9.567, 5.524, 0.0], [0.0, 0.0, 46.918]], "sites_fractional": [["Ga", 0.9982, 0.496, 0.5953], ["Ga", 0.1667, 0.835, 0.5978], ["Ga", 0.9986, 0.0015, 0.5989], ["Ga", 0.1623, 0.3309, 0.5993], ["Ga", 0.3283, 0.6663, 0.5975], ["Ga", 0.3334, 0.167, 0.5995], ["Ga", 0.4951, 0.4953, 0.5967], ["Ga", 0.6634, 0.8279, 0.5948], ["Ga", 0.4986, 0.9986, 0.5974], ["Ga", 0.667, 0.334, 0.5991], ["Ga", 0.8352, 0.6667, 0.5967], ["Ga", 0.8317, 0.1651, 0.5992], ["N", 0.1633, 0.6677, 0.5836], ["N", 0.3348, 0.0022, 0.5844], ["N", 0.1667, 0.1675, 0.5851], ["N", 0.3276, 0.499, 0.5846], ["N", 0.4962, 0.8306, 0.5836], ["N", 0.4994, 0.3299, 0.5843], ["N", 0.6642, 0.6613, 0.5841], ["N", 0.8316, 0.9984, 0.5845], ["N", 0.6663, 0.1654, 0.5853], ["N", 0.8323, 0.4983, 0.583], ["N", 0.0012, 0.8375, 0.5843], ["N", 0.9965, 0.3266, 0.5838], ["Ga", 0.1663, 0.6672, 0.5423], ["Ga", 0.3337, 0.0009, 0.5428], ["Ga", 0.1671, 0.1671, 0.5433], ["Ga", 0.3319, 0.4996, 0.5429], ["Ga", 0.4988, 0.833, 0.5422], ["Ga", 0.5, 0.332, 0.5429], ["Ga", 0.6664, 0.6653, 0.5423], ["Ga", 0.8343, 0.0008, 0.5428], ["Ga", 0.6672, 0.167, 0.5432], ["Ga", 0.8327, 0.4993, 0.5423], ["Ga", 0.0006, 0.8344, 0.5428], ["Ga", 0.9997, 0.3317, 0.5425], ["N", 0.0, 0.5, 0.529], ["N", 0.1667, 0.8333, 0.529], ["N", 0.0, 0.0, 0.529], ["N", 0.1667, 0.3333, 0.529], ["N", 0.3333, 0.6667, 0.529], ["N", 0.3333, 0.1667, 0.529], ["N", 0.5, 0.5, 0.529], ["N", 0.6667, 0.8333, 0.529], ["N", 0.5, 0.0, 0.529], ["N", 0.6667, 0.3333, 0.529], ["N", 0.8333, 0.6667, 0.529], ["N", 0.8333, 0.1667, 0.529], ["Ga", 0.0, 0.5, 0.4873], ["Ga", 0.1667, 0.8333, 0.4873], ["Ga", 0.0, 0.0, 0.4873], ["Ga", 0.1667, 0.3333, 0.4873], ["Ga", 0.3333, 0.6667, 0.4873], ["Ga", 0.3333, 0.1667, 0.4873], ["Ga", 0.5, 0.5, 0.4873], ["Ga", 0.6667, 0.8333, 0.4873], ["Ga", 0.5, 0.0, 0.4873], ["Ga", 0.6667, 0.3333, 0.4873], ["Ga", 0.8333, 0.6667, 0.4873], ["Ga", 0.8333, 0.1667, 0.4873], ["N", 0.1667, 0.6667, 0.4737], ["N", 0.3333, 1.0, 0.4737], ["N", 0.1667, 0.1667, 0.4737], ["N", 0.3333, 0.5, 0.4737], ["N", 0.5, 0.8333, 0.4737], ["N", 0.5, 0.3333, 0.4737], ["N", 0.6667, 0.6667, 0.4737], ["N", 0.8333, 1.0, 0.4737], ["N", 0.6667, 0.1667, 0.4737], ["N", 0.8333, 0.5, 0.4737], ["N", 0.0, 0.8333, 0.4737], ["N", 1.0, 0.3333, 0.4737], ["Ga", 0.1667, 0.6667, 0.4319], ["Ga", 0.3333, 1.0, 0.4319], ["Ga", 0.1667, 0.1667, 0.4319], ["Ga", 0.3333, 0.5, 0.4319], ["Ga", 0.5, 0.8333, 0.4319], ["Ga", 0.5, 0.3333, 0.4319], ["Ga", 0.6667, 0.6667, 0.4319], ["Ga", 0.8333, 1.0, 0.4319], ["Ga", 0.6667, 0.1667, 0.4319], ["Ga", 0.8333, 0.5, 0.4319], ["Ga", 0.0, 0.8333, 0.4319], ["Ga", 1.0, 0.3333, 0.4319], ["N", 0.0, 0.5, 0.4183], ["N", 0.1667, 0.8333, 0.4183], ["N", 0.0, 0.0, 0.4183], ["N", 0.1667, 0.3333, 0.4183], ["N", 0.3333, 0.6667, 0.4183], ["N", 0.3333, 0.1667, 0.4183], ["N", 0.5, 0.5, 0.4183], ["N", 0.6667, 0.8333, 0.4183], ["N", 0.5, 0.0, 0.4183], ["N", 0.6667, 0.3333, 0.4183], ["N", 0.8333, 0.6667, 0.4183], ["N", 0.8333, 0.1667, 0.4183], ["Ga", 0.0, 0.5, 0.3766], ["Ga", 0.1667, 0.8333, 0.3766], ["Ga", 0.0, 0.0, 0.3766], ["Ga", 0.1667, 0.3333, 0.3766], ["Ga", 0.3333, 0.6667, 0.3766], ["Ga", 0.3333, 0.1667, 0.3766], ["Ga", 0.5, 0.5, 0.3766], ["Ga", 0.6667, 0.8333, 0.3766], ["Ga", 0.5, 0.0, 0.3766], ["Ga", 0.6667, 0.3333, 0.3766], ["Ga", 0.8333, 0.6667, 0.3766], ["Ga", 0.8333, 0.1667, 0.3766], ["N", 0.1667, 0.6667, 0.3629], ["N", 0.3333, 1.0, 0.3629], ["N", 0.1667, 0.1667, 0.3629], ["N", 0.3333, 0.5, 0.3629], ["N", 0.5, 0.8333, 0.3629], ["N", 0.5, 0.3333, 0.3629], ["N", 0.6667, 0.6667, 0.3629], ["N", 0.8333, 1.0, 0.3629], ["N", 0.6667, 0.1667, 0.3629], ["N", 0.8333, 0.5, 0.3629], ["N", 0.0, 0.8333, 0.3629], ["N", 1.0, 0.3333, 0.3629], ["H", 0.3333, 1.0, 0.3412], ["H", 0.1667, 0.1667, 0.3412], ["H", 0.3333, 0.5, 0.3412], ["H", 0.5, 0.8333, 0.3412], ["H", 0.6667, 0.6667, 0.3412], ["H", 0.6667, 0.1667, 0.3412], ["H", 0.8333, 0.5, 0.3412], ["H", 0.0, 0.8333, 0.3412], ["H", 1.0, 0.3333, 0.3412], ["Ga", 0.9966, 0.4951, 0.0007], ["Ga", 0.1659, 0.8321, 0.0076], ["Ga", 0.9979, 0.996, 0.9991], ["Ga", 0.1636, 0.3257, 0.0008], ["Ga", 0.3313, 0.6622, 0.0011], ["Ga", 0.3311, 0.1671, 0.0022], ["Ga", 0.4999, 0.496, 0.0], ["Ga", 0.6615, 0.8313, 0.9981], ["Ga", 0.5027, 0.9968, 0.0033], ["Ga", 0.6558, 0.3205, 0.9978], ["Ga", 0.8296, 0.6598, 0.9986], ["Ga", 0.8303, 0.1636, 0.9972], ["N", 0.1654, 0.6638, 0.0142], ["N", 0.3334, 0.9987, 0.0149], ["N", 0.1619, 0.1609, 0.015], ["N", 0.3306, 0.4958, 0.0137], ["N", 0.496, 0.8265, 0.0149], ["N", 0.4987, 0.3316, 0.0145], ["N", 0.6669, 0.6668, 0.0122], ["N", 0.8302, 0.9965, 0.0119], ["N", 0.668, 0.1637, 0.0143], ["N", 0.8257, 0.4909, 0.0125], ["N", 0.9958, 0.8275, 0.0136], ["N", 0.998, 0.3294, 0.0129], ["Ga", 0.1668, 0.6647, 0.0564], ["Ga", 0.3349, 0.0015, 0.0568], ["Ga", 0.1658, 0.1659, 0.0559], ["Ga", 0.3332, 0.4989, 0.0553], ["Ga", 0.5002, 0.8321, 0.0559], ["Ga", 0.501, 0.3338, 0.0555], ["Ga", 0.6667, 0.6672, 0.0545], ["Ga", 0.8324, 0.0, 0.0542], ["Ga", 0.6684, 0.1678, 0.0553], ["Ga", 0.8313, 0.4982, 0.0545], ["Ga", 0.9973, 0.8329, 0.0559], ["Ga", 0.9992, 0.3318, 0.0549], ["N", 0.0, 0.5, 0.069], ["N", 0.1667, 0.8333, 0.069], ["N", 0.0, 0.0, 0.069], ["N", 0.1667, 0.3333, 0.069], ["N", 0.3333, 0.6667, 0.069], ["N", 0.3333, 0.1667, 0.069], ["N", 0.5, 0.5, 0.069], ["N", 0.6667, 0.8333, 0.069], ["N", 0.5, 0.0, 0.069], ["N", 0.6667, 0.3333, 0.069], ["N", 0.8333, 0.6667, 0.069], ["N", 0.8333, 0.1667, 0.069], ["Ga", 0.0, 0.5, 0.1107], ["Ga", 0.1667, 0.8333, 0.1107], ["Ga", 0.0, 0.0, 0.1107], ["Ga", 0.1667, 0.3333, 0.1107], ["Ga", 0.3333, 0.6667, 0.1107], ["Ga", 0.3333, 0.1667, 0.1107], ["Ga", 0.5, 0.5, 0.1107], ["Ga", 0.6667, 0.8333, 0.1107], ["Ga", 0.5, 0.0, 0.1107], ["Ga", 0.6667, 0.3333, 0.1107], ["Ga", 0.8333, 0.6667, 0.1107], ["Ga", 0.8333, 0.1667, 0.1107], ["N", 0.1667, 0.6667, 0.1244], ["N", 0.3333, 1.0, 0.1244], ["N", 0.1667, 0.1667, 0.1244], ["N", 0.3333, 0.5, 0.1244], ["N", 0.5, 0.8333, 0.1244], ["N", 0.5, 0.3333, 0.1244], ["N", 0.6667, 0.6667, 0.1244], ["N", 0.8333, 1.0, 0.1244], ["N", 0.6667, 0.1667, 0.1244], ["N", 0.8333, 0.5, 0.1244], ["N", 0.0, 0.8333, 0.1244], ["N", 1.0, 0.3333, 0.1244], ["Ga", 0.1667, 0.6667, 0.1661], ["Ga", 0.3333, 1.0, 0.1661], ["Ga", 0.1667, 0.1667, 0.1661], ["Ga", 0.3333, 0.5, 0.1661], ["Ga", 0.5, 0.8333, 0.1661], ["Ga", 0.5, 0.3333, 0.1661], ["Ga", 0.6667, 0.6667, 0.1661], ["Ga", 0.8333, 1.0, 0.1661], ["Ga", 0.6667, 0.1667, 0.1661], ["Ga", 0.8333, 0.5, 0.1661], ["Ga", 0.0, 0.8333, 0.1661], ["Ga", 1.0, 0.3333, 0.1661], ["N", 0.0, 0.5, 0.1797], ["N", 0.1667, 0.8333, 0.1797], ["N", 0.0, 0.0, 0.1797], ["N", 0.1667, 0.3333, 0.1797], ["N", 0.3333, 0.6667, 0.1797], ["N", 0.3333, 0.1667, 0.1797], ["N", 0.5, 0.5, 0.1797], ["N", 0.6667, 0.8333, 0.1797], ["N", 0.5, 0.0, 0.1797], ["N", 0.6667, 0.3333, 0.1797], ["N", 0.8333, 0.6667, 0.1797], ["N", 0.8333, 0.1667, 0.1797], ["Ga", 0.0, 0.5, 0.2214], ["Ga", 0.1667, 0.8333, 0.2214], ["Ga", 0.0, 0.0, 0.2214], ["Ga", 0.1667, 0.3333, 0.2214], ["Ga", 0.3333, 0.6667, 0.2214], ["Ga", 0.3333, 0.1667, 0.2214], ["Ga", 0.5, 0.5, 0.2214], ["Ga", 0.6667, 0.8333, 0.2214], ["Ga", 0.5, 0.0, 0.2214], ["Ga", 0.6667, 0.3333, 0.2214], ["Ga", 0.8333, 0.6667, 0.2214], ["Ga", 0.8333, 0.1667, 0.2214], ["N", 0.1667, 0.6667, 0.2351], ["N", 0.3333, 1.0, 0.2351], ["N", 0.1667, 0.1667, 0.2351], ["N", 0.3333, 0.5, 0.2351], ["N", 0.5, 0.8333, 0.2351], ["N", 0.5, 0.3333, 0.2351], ["N", 0.6667, 0.6667, 0.2351], ["N", 0.8333, 1.0, 0.2351], ["N", 0.6667, 0.1667, 0.2351], ["N", 0.8333, 0.5, 0.2351], ["N", 0.0, 0.8333, 0.2351], ["N", 1.0, 0.3333, 0.2351], ["H", 0.3333, 1.0, 0.2568], ["H", 0.1667, 0.1667, 0.2568], ["H", 0.3333, 0.5, 0.2568], ["H", 0.5, 0.8333, 0.2568], ["H", 0.6667, 0.6667, 0.2568], ["H", 0.6667, 0.1667, 0.2568], ["H", 0.8333, 0.5, 0.2568], ["H", 0.0, 0.8333, 0.2568], ["H", 1.0, 0.3333, 0.2568], ["Hf", 0.2117, 0.8921, 0.8904], ["O", 0.5046, 0.3497, 0.6866], ["O", 0.8083, 0.9901, 0.6839], ["O", 0.9953, 0.4713, 0.634], ["O", 0.559, 0.8964, 0.9019], ["Hf", 0.9974, 0.1657, 0.669], ["Hf", 0.9492, 0.7444, 0.8437], ["O", 0.6031, 0.2625, 0.9614], ["O", 0.0308, 0.1175, 0.9053], ["O", 0.0925, 0.0604, 0.8018], ["O", 0.8257, 0.1768, 0.9586], ["O", 0.1249, 0.3017, 0.7683], ["Nb", 0.5658, 0.7466, 0.8782], ["O", 0.1277, 0.7437, 0.8524], ["O", 0.5241, 0.8843, 0.6855], ["O", 0.6686, 0.2361, 0.8488], ["Nb", 0.0446, 0.3206, 0.7322], ["O", 0.8014, 0.1113, 0.8869], ["O", 0.8812, 0.2489, 0.814], ["O", 0.385, 0.969, 0.8673], ["O", 0.4471, 0.691, 0.7565], ["O", 0.6939, 0.3542, 0.6373], ["O", 0.2937, 0.4482, 0.6836], ["O", 0.8143, 0.4227, 0.9169], ["O", 0.9795, 0.4175, 0.8567], ["Hf", 0.1425, 0.9847, 0.6633], ["O", 0.0216, 0.6522, 0.7445], ["O", 0.7472, 0.8002, 0.8857], ["O", 0.6145, 0.8348, 0.96], ["O", 0.8205, 0.1325, 0.6398], ["O", 0.2326, 0.8975, 0.6911], ["Hf", 0.1598, 0.1419, 0.9371], ["Nb", 0.8265, 0.3851, 0.8333], ["Hf", 0.1562, 0.5064, 0.6634], ["O", 0.0227, 0.3634, 0.9123], ["Hf", 0.159, 0.586, 0.8368], ["O", 0.9986, 0.1419, 0.7175], ["Nb", 0.1204, 0.3416, 0.8838], ["O", 0.585, 0.9993, 0.7954], ["O", 0.6862, 0.7868, 0.7922], ["Hf", 0.9113, 0.0001, 0.8744], ["O", 0.5062, 0.9775, 0.6374], ["Hf", 0.2815, 0.5195, 0.7781], ["O", 0.2676, 0.3478, 0.9077], ["O", 0.2986, 0.6688, 0.6365], ["Hf", 0.0508, 0.2226, 0.8093], ["O", 0.2344, 0.5226, 0.8708], ["O", 0.0213, 0.5286, 0.9622], ["Hf", 0.5883, 0.6169, 0.7662], ["Hf", 0.8554, 0.5143, 0.6548], ["Hf", 0.3338, 0.8335, 0.6643], ["O", 0.328, 0.6509, 0.9602], ["Hf", 0.3404, 0.4868, 0.9408], ["O", 0.1992, 0.8693, 0.6366], ["Nb", 0.9174, 0.9158, 0.7928], ["O", 0.4661, 0.4892, 0.7327], ["O", 0.7522, 0.3547, 0.7918], ["O", 0.0103, 0.3414, 0.6888], ["O", 0.9864, 0.8727, 0.692], ["O", 0.4881, 0.4886, 0.9612], ["Hf", 0.0324, 0.7304, 0.7062], ["O", 0.8793, 0.8883, 0.835], ["Hf", 0.6306, 0.5327, 0.7067], ["O", 0.0195, 0.9994, 0.961], ["Hf", 0.5876, 0.0591, 0.8715], ["O", 0.1801, 0.17, 0.6804], ["Nb", 0.9338, 0.5843, 0.936], ["O", 0.8723, 0.0632, 0.7886], ["O", 0.2092, 0.5018, 0.7348], ["O", 0.3168, 0.1645, 0.6392], ["O", 0.4514, 0.4536, 0.6343], ["O", 0.0349, 0.8998, 0.8753], ["Nb", 0.6594, 0.957, 0.6565], ["O", 0.7211, 0.5509, 0.753], ["O", 0.1822, 0.3159, 0.9614], ["O", 0.9237, 0.7359, 0.7988], ["O", 0.51, 0.6555, 0.8446], ["O", 0.8462, 0.6535, 0.9596], ["O", 0.0613, 0.716, 0.9116], ["O", 0.8633, 0.6677, 0.6347], ["O", 0.0565, 0.6202, 0.6757], ["O", 0.1376, 0.3253, 0.6393], ["O", 0.4498, 0.6485, 0.9121], ["Nb", 0.4674, 0.8215, 0.9377], ["O", 0.8236, 0.5718, 0.6949], ["Hf", 0.8866, 0.5601, 0.7749], ["O", 0.5995, 0.1537, 0.9095], ["O", 0.2866, 0.6718, 0.6909], ["Hf", 0.5351, 0.8129, 0.8108], ["O", 0.3186, 0.1493, 0.9636], ["O", 0.3364, 0.8815, 0.9238], ["O", 0.0065, 0.0183, 0.6387], ["O", 0.6785, 0.7519, 0.7274], ["O", 0.4329, 0.4935, 0.7909], ["Hf", 0.4206, 0.63, 0.7119], ["Hf", 0.4485, 0.1075, 0.9394], ["O", 0.0519, 0.1938, 0.853], ["O", 0.0029, 0.5469, 0.808], ["O", 0.4826, 0.9742, 0.9644], ["Hf", 0.7542, 0.16, 0.7801], ["O", 0.8114, 0.5441, 0.8466], ["O", 0.2725, 0.074, 0.9126], ["O", 0.7363, 0.0252, 0.7429], ["O", 0.1733, 0.428, 0.8154], ["O", 0.5585, 0.6265, 0.6839], ["O", 0.6467, 0.8187, 0.6345], ["Hf", 0.8109, 0.2367, 0.921], ["O", 0.8917, 0.3145, 0.7487], ["Nb", 0.82, 0.9428, 0.7253], ["Nb", 0.3615, 0.3368, 0.6642], ["O", 0.6079, 0.9077, 0.8494], ["O", 0.323, 0.6901, 0.8073], ["O", 0.9281, 0.9035, 0.7518]]}, "structure_after_r2scan": {"lattice_angstrom": [[9.567, 5.524, 0.0], [-9.567, 5.524, 0.0], [0.0, 0.0, 46.918]], "sites_fractional": [["Ga", 0.0018, 0.4979, 0.5954], ["Ga", 0.1691, 0.8373, 0.5978], ["Ga", 0.0011, 0.0041, 0.5994], ["Ga", 0.1654, 0.3331, 0.5996], ["Ga", 0.3316, 0.6687, 0.5973], ["Ga", 0.336, 0.1692, 0.5992], ["Ga", 0.4985, 0.4975, 0.5967], ["Ga", 0.6669, 0.8302, 0.5947], ["Ga", 0.5016, 0.001, 0.5975], ["Ga", 0.6707, 0.3367, 0.5995], ["Ga", 0.8386, 0.6687, 0.597], ["Ga", 0.8346, 0.1672, 0.599], ["N", 0.1663, 0.6701, 0.5836], ["N", 0.3378, 0.0043, 0.5844], ["N", 0.1691, 0.1696, 0.5851], ["N", 0.3307, 0.5007, 0.5847], ["N", 0.4996, 0.8332, 0.5837], ["N", 0.5027, 0.3321, 0.5844], ["N", 0.6675, 0.6634, 0.5841], ["N", 0.8346, 0.0008, 0.5844], ["N", 0.6691, 0.1678, 0.5853], ["N", 0.8356, 0.5004, 0.5831], ["N", 0.0038, 0.8403, 0.5845], ["N", 0.9998, 0.3284, 0.5839], ["Ga", 0.1665, 0.6676, 0.5424], ["Ga", 0.3341, 0.0012, 0.5429], ["Ga", 0.1671, 0.1673, 0.5434], ["Ga", 0.3321, 0.4996, 0.543], ["Ga", 0.4992, 0.8334, 0.5423], ["Ga", 0.5005, 0.3323, 0.543], ["Ga", 0.6669, 0.6655, 0.5424], ["Ga", 0.8348, 0.0012, 0.5428], ["Ga", 0.6675, 0.1675, 0.5433], ["Ga", 0.833, 0.4996, 0.5424], ["Ga", 0.0009, 0.8349, 0.543], ["Ga", 0.0001, 0.3319, 0.5426], ["N", 0.0, 0.5, 0.529], ["N", 0.1667, 0.8333, 0.529], ["N", 0.0, 0.0, 0.529], ["N", 0.1667, 0.3333, 0.529], ["N", 0.3333, 0.6667, 0.529], ["N", 0.3333, 0.1667, 0.529], ["N", 0.5, 0.5, 0.529], ["N", 0.6667, 0.8333, 0.529], ["N", 0.5, 0.0, 0.529], ["N", 0.6667, 0.3333, 0.529], ["N", 0.8333, 0.6667, 0.529], ["N", 0.8333, 0.1667, 0.529], ["Ga", 0.0, 0.5, 0.4873], ["Ga", 0.1667, 0.8333, 0.4873], ["Ga", 0.0, 0.0, 0.4873], ["Ga", 0.1667, 0.3333, 0.4873], ["Ga", 0.3333, 0.6667, 0.4873], ["Ga", 0.3333, 0.1667, 0.4873], ["Ga", 0.5, 0.5, 0.4873], ["Ga", 0.6667, 0.8333, 0.4873], ["Ga", 0.5, 0.0, 0.4873], ["Ga", 0.6667, 0.3333, 0.4873], ["Ga", 0.8333, 0.6667, 0.4873], ["Ga", 0.8333, 0.1667, 0.4873], ["N", 0.1667, 0.6667, 0.4737], ["N", 0.3333, 1.0, 0.4737], ["N", 0.1667, 0.1667, 0.4737], ["N", 0.3333, 0.5, 0.4737], ["N", 0.5, 0.8333, 0.4737], ["N", 0.5, 0.3333, 0.4737], ["N", 0.6667, 0.6667, 0.4737], ["N", 0.8333, 1.0, 0.4737], ["N", 0.6667, 0.1667, 0.4737], ["N", 0.8333, 0.5, 0.4737], ["N", 0.0, 0.8333, 0.4737], ["N", 1.0, 0.3333, 0.4737], ["Ga", 0.1667, 0.6667, 0.4319], ["Ga", 0.3333, 1.0, 0.4319], ["Ga", 0.1667, 0.1667, 0.4319], ["Ga", 0.3333, 0.5, 0.4319], ["Ga", 0.5, 0.8333, 0.4319], ["Ga", 0.5, 0.3333, 0.4319], ["Ga", 0.6667, 0.6667, 0.4319], ["Ga", 0.8333, 1.0, 0.4319], ["Ga", 0.6667, 0.1667, 0.4319], ["Ga", 0.8333, 0.5, 0.4319], ["Ga", 0.0, 0.8333, 0.4319], ["Ga", 1.0, 0.3333, 0.4319], ["N", 0.0, 0.5, 0.4183], ["N", 0.1667, 0.8333, 0.4183], ["N", 0.0, 0.0, 0.4183], ["N", 0.1667, 0.3333, 0.4183], ["N", 0.3333, 0.6667, 0.4183], ["N", 0.3333, 0.1667, 0.4183], ["N", 0.5, 0.5, 0.4183], ["N", 0.6667, 0.8333, 0.4183], ["N", 0.5, 0.0, 0.4183], ["N", 0.6667, 0.3333, 0.4183], ["N", 0.8333, 0.6667, 0.4183], ["N", 0.8333, 0.1667, 0.4183], ["Ga", 0.0, 0.5, 0.3766], ["Ga", 0.1667, 0.8333, 0.3766], ["Ga", 0.0, 0.0, 0.3766], ["Ga", 0.1667, 0.3333, 0.3766], ["Ga", 0.3333, 0.6667, 0.3766], ["Ga", 0.3333, 0.1667, 0.3766], ["Ga", 0.5, 0.5, 0.3766], ["Ga", 0.6667, 0.8333, 0.3766], ["Ga", 0.5, 0.0, 0.3766], ["Ga", 0.6667, 0.3333, 0.3766], ["Ga", 0.8333, 0.6667, 0.3766], ["Ga", 0.8333, 0.1667, 0.3766], ["N", 0.1667, 0.6667, 0.3629], ["N", 0.3333, 1.0, 0.3629], ["N", 0.1667, 0.1667, 0.3629], ["N", 0.3333, 0.5, 0.3629], ["N", 0.5, 0.8333, 0.3629], ["N", 0.5, 0.3333, 0.3629], ["N", 0.6667, 0.6667, 0.3629], ["N", 0.8333, 1.0, 0.3629], ["N", 0.6667, 0.1667, 0.3629], ["N", 0.8333, 0.5, 0.3629], ["N", 0.0, 0.8333, 0.3629], ["N", 1.0, 0.3333, 0.3629], ["H", 0.3333, 1.0, 0.3412], ["H", 0.1667, 0.1667, 0.3412], ["H", 0.3333, 0.5, 0.3412], ["H", 0.5, 0.8333, 0.3412], ["H", 0.6667, 0.6667, 0.3412], ["H", 0.6667, 0.1667, 0.3412], ["H", 0.8333, 0.5, 0.3412], ["H", 0.0, 0.8333, 0.3412], ["H", 1.0, 0.3333, 0.3412], ["Ga", 0.9973, 0.4985, 0.0004], ["Ga", 0.1663, 0.8342, 0.0072], ["Ga", 0.9993, 0.9997, 0.9987], ["Ga", 0.1654, 0.3297, 0.0004], ["Ga", 0.3325, 0.6654, 0.0008], ["Ga", 0.3319, 0.17, 0.002], ["Ga", 0.5008, 0.4989, 0.9997], ["Ga", 0.6628, 0.835, 0.998], ["Ga", 0.5035, 0.9998, 0.0031], ["Ga", 0.6571, 0.3236, 0.9979], ["Ga", 0.8299, 0.6626, 0.9986], ["Ga", 0.8316, 0.1671, 0.9972], ["N", 0.1664, 0.6663, 0.0142], ["N", 0.3339, 0.0012, 0.0148], ["N", 0.1631, 0.1644, 0.0149], ["N", 0.3321, 0.4992, 0.0137], ["N", 0.497, 0.8296, 0.0148], ["N", 0.4994, 0.3346, 0.0145], ["N", 0.6673, 0.6697, 0.0122], ["N", 0.8315, 0.9995, 0.0119], ["N", 0.6689, 0.1661, 0.0144], ["N", 0.827, 0.494, 0.0126], ["N", 0.9967, 0.8306, 0.0134], ["N", 0.9997, 0.333, 0.0128], ["Ga", 0.1669, 0.665, 0.0562], ["Ga", 0.3349, 0.0018, 0.0565], ["Ga", 0.1658, 0.1665, 0.0556], ["Ga", 0.3333, 0.4993, 0.0551], ["Ga", 0.5002, 0.8325, 0.0557], ["Ga", 0.501, 0.3343, 0.0554], ["Ga", 0.6666, 0.6675, 0.0544], ["Ga", 0.8326, 0.0004, 0.054], ["Ga", 0.6685, 0.168, 0.0553], ["Ga", 0.8314, 0.4985, 0.0544], ["Ga", 0.9973, 0.8332, 0.0557], ["Ga", 0.9995, 0.3323, 0.0547], ["N", 0.0, 0.5, 0.069], ["N", 0.1667, 0.8333, 0.069], ["N", 0.0, 0.0, 0.069], ["N", 0.1667, 0.3333, 0.069], ["N", 0.3333, 0.6667, 0.069], ["N", 0.3333, 0.1667, 0.069], ["N", 0.5, 0.5, 0.069], ["N", 0.6667, 0.8333, 0.069], ["N", 0.5, 0.0, 0.069], ["N", 0.6667, 0.3333, 0.069], ["N", 0.8333, 0.6667, 0.069], ["N", 0.8333, 0.1667, 0.069], ["Ga", 0.0, 0.5, 0.1107], ["Ga", 0.1667, 0.8333, 0.1107], ["Ga", 0.0, 0.0, 0.1107], ["Ga", 0.1667, 0.3333, 0.1107], ["Ga", 0.3333, 0.6667, 0.1107], ["Ga", 0.3333, 0.1667, 0.1107], ["Ga", 0.5, 0.5, 0.1107], ["Ga", 0.6667, 0.8333, 0.1107], ["Ga", 0.5, 0.0, 0.1107], ["Ga", 0.6667, 0.3333, 0.1107], ["Ga", 0.8333, 0.6667, 0.1107], ["Ga", 0.8333, 0.1667, 0.1107], ["N", 0.1667, 0.6667, 0.1244], ["N", 0.3333, 1.0, 0.1244], ["N", 0.1667, 0.1667, 0.1244], ["N", 0.3333, 0.5, 0.1244], ["N", 0.5, 0.8333, 0.1244], ["N", 0.5, 0.3333, 0.1244], ["N", 0.6667, 0.6667, 0.1244], ["N", 0.8333, 1.0, 0.1244], ["N", 0.6667, 0.1667, 0.1244], ["N", 0.8333, 0.5, 0.1244], ["N", 0.0, 0.8333, 0.1244], ["N", 1.0, 0.3333, 0.1244], ["Ga", 0.1667, 0.6667, 0.1661], ["Ga", 0.3333, 1.0, 0.1661], ["Ga", 0.1667, 0.1667, 0.1661], ["Ga", 0.3333, 0.5, 0.1661], ["Ga", 0.5, 0.8333, 0.1661], ["Ga", 0.5, 0.3333, 0.1661], ["Ga", 0.6667, 0.6667, 0.1661], ["Ga", 0.8333, 1.0, 0.1661], ["Ga", 0.6667, 0.1667, 0.1661], ["Ga", 0.8333, 0.5, 0.1661], ["Ga", 0.0, 0.8333, 0.1661], ["Ga", 1.0, 0.3333, 0.1661], ["N", 0.0, 0.5, 0.1797], ["N", 0.1667, 0.8333, 0.1797], ["N", 0.0, 0.0, 0.1797], ["N", 0.1667, 0.3333, 0.1797], ["N", 0.3333, 0.6667, 0.1797], ["N", 0.3333, 0.1667, 0.1797], ["N", 0.5, 0.5, 0.1797], ["N", 0.6667, 0.8333, 0.1797], ["N", 0.5, 0.0, 0.1797], ["N", 0.6667, 0.3333, 0.1797], ["N", 0.8333, 0.6667, 0.1797], ["N", 0.8333, 0.1667, 0.1797], ["Ga", 0.0, 0.5, 0.2214], ["Ga", 0.1667, 0.8333, 0.2214], ["Ga", 0.0, 0.0, 0.2214], ["Ga", 0.1667, 0.3333, 0.2214], ["Ga", 0.3333, 0.6667, 0.2214], ["Ga", 0.3333, 0.1667, 0.2214], ["Ga", 0.5, 0.5, 0.2214], ["Ga", 0.6667, 0.8333, 0.2214], ["Ga", 0.5, 0.0, 0.2214], ["Ga", 0.6667, 0.3333, 0.2214], ["Ga", 0.8333, 0.6667, 0.2214], ["Ga", 0.8333, 0.1667, 0.2214], ["N", 0.1667, 0.6667, 0.2351], ["N", 0.3333, 1.0, 0.2351], ["N", 0.1667, 0.1667, 0.2351], ["N", 0.3333, 0.5, 0.2351], ["N", 0.5, 0.8333, 0.2351], ["N", 0.5, 0.3333, 0.2351], ["N", 0.6667, 0.6667, 0.2351], ["N", 0.8333, 1.0, 0.2351], ["N", 0.6667, 0.1667, 0.2351], ["N", 0.8333, 0.5, 0.2351], ["N", 0.0, 0.8333, 0.2351], ["N", 1.0, 0.3333, 0.2351], ["H", 0.3333, 1.0, 0.2568], ["H", 0.1667, 0.1667, 0.2568], ["H", 0.3333, 0.5, 0.2568], ["H", 0.5, 0.8333, 0.2568], ["H", 0.6667, 0.6667, 0.2568], ["H", 0.6667, 0.1667, 0.2568], ["H", 0.8333, 0.5, 0.2568], ["H", 0.0, 0.8333, 0.2568], ["H", 1.0, 0.3333, 0.2568], ["Hf", 0.2146, 0.9015, 0.8897], ["O", 0.5041, 0.3463, 0.6871], ["O", 0.8127, 0.0033, 0.6847], ["O", 0.0054, 0.4751, 0.634], ["O", 0.5647, 0.9077, 0.9023], ["Hf", 0.0039, 0.1756, 0.67], ["Hf", 0.9636, 0.756, 0.8397], ["O", 0.6063, 0.269, 0.9615], ["O", 0.0359, 0.1248, 0.9045], ["O", 0.0863, 0.0743, 0.8012], ["O", 0.8304, 0.1837, 0.9588], ["O", 0.1121, 0.3144, 0.7676], ["Nb", 0.5723, 0.7606, 0.8784], ["O", 0.139, 0.7562, 0.8533], ["O", 0.5317, 0.8789, 0.6852], ["O", 0.6721, 0.256, 0.8507], ["Nb", 0.0328, 0.3444, 0.7329], ["O", 0.8073, 0.1257, 0.8873], ["O", 0.8838, 0.2737, 0.814], ["O", 0.3928, 0.9816, 0.8678], ["O", 0.4402, 0.6979, 0.7544], ["O", 0.7033, 0.3607, 0.6376], ["O", 0.3164, 0.4687, 0.6826], ["O", 0.8188, 0.4329, 0.9166], ["O", 0.9811, 0.4338, 0.857], ["Hf", 0.151, 0.9938, 0.6632], ["O", 0.0348, 0.6782, 0.7449], ["O", 0.7532, 0.8141, 0.8863], ["O", 0.6171, 0.8421, 0.9602], ["O", 0.8263, 0.1384, 0.6395], ["O", 0.2467, 0.9121, 0.6909], ["Hf", 0.1637, 0.1511, 0.9367], ["Nb", 0.8259, 0.4056, 0.8346], ["Hf", 0.1696, 0.5168, 0.6638], ["O", 0.0279, 0.3726, 0.9129], ["Hf", 0.1619, 0.5953, 0.8371], ["O", 0.9989, 0.1642, 0.7174], ["Nb", 0.1213, 0.3486, 0.8837], ["O", 0.5842, 0.0196, 0.7979], ["O", 0.6809, 0.8021, 0.792], ["Hf", 0.9177, 0.0072, 0.8734], ["O", 0.5128, 0.9831, 0.6377], ["Hf", 0.2804, 0.5352, 0.7767], ["O", 0.2704, 0.356, 0.9074], ["O", 0.308, 0.6757, 0.6362], ["Hf", 0.0458, 0.2368, 0.8086], ["O", 0.2364, 0.5296, 0.8707], ["O", 0.0216, 0.5372, 0.9621], ["Hf", 0.5897, 0.6356, 0.7647], ["Hf", 0.8683, 0.5193, 0.6547], ["Hf", 0.3374, 0.8384, 0.6642], ["O", 0.3306, 0.6569, 0.9603], ["Hf", 0.3452, 0.4965, 0.9401], ["O", 0.2052, 0.877, 0.6363], ["Nb", 0.9108, 0.9287, 0.7928], ["O", 0.4822, 0.5131, 0.7305], ["O", 0.7436, 0.3717, 0.7943], ["O", 0.015, 0.3569, 0.6883], ["O", 0.996, 0.8765, 0.6904], ["O", 0.491, 0.4965, 0.9609], ["Hf", 0.0455, 0.7415, 0.7053], ["O", 0.8786, 0.8928, 0.8344], ["Hf", 0.64, 0.5238, 0.7066], ["O", 0.0238, 0.0084, 0.9608], ["Hf", 0.5952, 0.0746, 0.8716], ["O", 0.1848, 0.1786, 0.6809], ["Nb", 0.9352, 0.5943, 0.9359], ["O", 0.8611, 0.0756, 0.7904], ["O", 0.1955, 0.5121, 0.7341], ["O", 0.3213, 0.172, 0.6388], ["O", 0.4644, 0.4616, 0.6347], ["O", 0.0439, 0.9128, 0.8726], ["Nb", 0.6667, 0.9634, 0.6559], ["O", 0.7275, 0.5699, 0.7514], ["O", 0.1878, 0.3252, 0.9612], ["O", 0.9211, 0.7513, 0.7957], ["O", 0.5108, 0.6729, 0.8444], ["O", 0.8442, 0.6585, 0.9598], ["O", 0.0648, 0.7308, 0.9127], ["O", 0.8718, 0.6702, 0.6347], ["O", 0.0777, 0.6418, 0.6735], ["O", 0.1508, 0.3336, 0.64], ["O", 0.4544, 0.6595, 0.9121], ["Nb", 0.4706, 0.8299, 0.9376], ["O", 0.8378, 0.5682, 0.6955], ["Hf", 0.8906, 0.5655, 0.7724], ["O", 0.6046, 0.1636, 0.91], ["O", 0.2972, 0.6808, 0.6913], ["Hf", 0.5358, 0.8298, 0.812], ["O", 0.3212, 0.1559, 0.9635], ["O", 0.3401, 0.889, 0.9238], ["O", 0.0123, 0.0264, 0.6391], ["O", 0.6644, 0.7973, 0.7287], ["O", 0.432, 0.5062, 0.7882], ["Hf", 0.4566, 0.6631, 0.7086], ["Hf", 0.451, 0.1149, 0.9391], ["O", 0.0501, 0.205, 0.8524], ["O", 0.0013, 0.5752, 0.8097], ["O", 0.4843, 0.9816, 0.9644], ["Hf", 0.7468, 0.1821, 0.7819], ["O", 0.8164, 0.5673, 0.8483], ["O", 0.2763, 0.083, 0.9124], ["O", 0.7478, 0.0876, 0.7429], ["O", 0.1729, 0.4427, 0.8143], ["O", 0.6014, 0.6448, 0.6845], ["O", 0.6595, 0.8269, 0.6343], ["Hf", 0.8155, 0.2469, 0.9214], ["O", 0.8986, 0.3747, 0.7517], ["Nb", 0.8158, 0.9803, 0.7272], ["Nb", 0.3663, 0.3429, 0.6638], ["O", 0.619, 0.9242, 0.8501], ["O", 0.3253, 0.7039, 0.8068], ["O", 0.9168, 0.9262, 0.7512]]}, "definitions": "The barrier for holes is the channel's valence edge less the insulator's, and that for electrons is the insulator's conduction edge less the channel's. By our own rule, the glass's valence edge passes over one filled level for every 20 anions, which in oxides usually puts it 0.2 to 0.7 eV under the highest, and with nitrogen can put it further. Its conduction edge passes over up to as many empty levels that are spread over fewer than ten atoms.", "run_times": ["r²SCAN and HSE06 on the channel's crystal (4 atoms): 11 s on 16 vCPUs (Intel Xeon).", "melt, quench and vibrations of the glass with PET-MAD, 6 runs (104 atoms): 2,087 to 2,902 s each on 4 vCPUs (AMD EPYC).", "r²SCAN relaxation of the glass in the DFT code, 6 runs (104 atoms): 132 to 905 s each on 16 vCPUs (AMD EPYC, Intel Xeon).", "levels of the glass in the DFT code, once with HSE06 and twice with dielectric-dependent PBE0, 6 runs (104 atoms): 396 to 592 s each on 16 vCPUs (AMD EPYC, Intel Xeon).", "melt and quench of the insulator on the channel with PET-MAD, 10 runs (281 atoms): 957 to 2,094 s each on 16 vCPUs (AMD EPYC).", "r²SCAN relaxation of the stack in the DFT code, 10 runs (371 atoms): 484 to 1,614 s each on 16 vCPUs (Intel Xeon)."]}